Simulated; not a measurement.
{"formula": "CaYCuSeS2", "space_group": "Cmcm", "property": "relaxed structure and formation energy", "method": {"name": "r²SCAN", "program": "dft", "known_error": "On compounds other than oxides and halides in our tests, it missed measured formation enthalpies by 0.06 eV per atom and volumes by 1.6% on average. Its competing phases and elements may have used any of our builds. Put on one zero, their energies agreed within 0.13 meV per atom in nine of ten, but about one magnetic run in fifty ended in another state."}, "notes": ["A learned potential took the relaxation's first steps, and DFT finished it. No distortion of lower symmetry was looked for, except any that an order of spins or orbitals brings, so the crystal may be unstable against one.", "The hull is built from a list of measured and predicted phases of these elements, in the same method. Most of those were relaxed by a learned potential and then loosely by DFT, which in a few left the potential's cell as it was.", "In our tests the cohesive energies of 22 transition metals missed by 0.4 eV per atom on average, and a compound carries its elements' errors in proportion.", "Our list of phases has no other structure of this formula, so none was compared.", "r²SCAN puts Cu's and Ag's filled d levels too high, so such a compound's gap is typically 0.6 to 1.1 eV too narrow, and can close."], "caution": "Some of these results are doubtful; see the notes after them.", "structure": {"cell": {"a": 3.881, "b": 12.866, "c": 10.539}, "sites": [["Ca", "4c", 0, 0.2316, 0.25], ["Y", "4a", 0, 0, 0], ["Cu", "4c", 0, 0.5242, 0.25], ["Se", "4c", 0, 0.9058, 0.25], ["S", "8f", 0, 0.3651, 0.5788]], "relaxed_in": "r²SCAN", "before_relaxation": {"source": "a calculated one from the Open Quantum Materials Database", "space_group": "Cmcm", "cell": {"a": 3.866, "b": 13.037, "c": 10.451}, "sites": [["Ca", "4c", 0, 0.2296, 0.25], ["Y", "4a", 0, 0, 0], ["Cu", "4c", 0, 0.5238, 0.25], ["Se", "4c", 0, 0.9038, 0.25], ["S", "8f", 0, 0.3645, 0.5776]]}}, "values": {"formation_energy_eV_per_atom": -1.835, "energy_above_hull_meV_per_atom": 11, "cohesive_energy_eV_per_atom": 4.92, "band_gap_eV": 1.46, "gap_is_direct": false, "least_direct_gap_eV": 1.5, "density_g_per_cm3": 4.24, "volume_Å3_per_atom": 21.93, "magnetic_order": "none", "dimensions_of_bonding": 3, "is_polar": false, "nearest_neighbours_Å": {"Cu–S": 2.3, "Cu–Se": 2.47, "Y–S": 2.73, "Ca–S": 2.93}, "neighbours": {"Ca": "4 S at 2.93 Å and 2 Se at 2.96 Å [CaS₄Se₂ trigonal prism]", "Y": "4 S at 2.73 Å, 2 Se at 2.90 Å and 4 Cu at 3.29 Å [YS₄Se₂ octahedron]", "Cu": "2 S at 2.30 Å, 2 Se at 2.47 Å, 4 Y at 3.29 Å and 2 Ca at 3.30 Å [CuS₂Se₂ tetrahedron, angles 103 to 112°]", "Se": "2 Cu at 2.47 Å (104° apart), 2 Y at 2.90 Å and 2 Ca at 2.96 Å", "S": "1 Cu at 2.30 Å, 2 Y at 2.73 Å and 2 Ca at 2.93 Å"}, "shortest_distances_of_other_pairs_Å": {"Ca–Ca": 3.88, "Y–Y": 3.88, "Cu–Cu": 3.88, "Ca–Y": 3.98}, "lowest_mixture_of_other_formulas": [{"formula": "CaYCuS3", "space_group": "Pnma", "share_of_atoms": 0.667, "formation_energy_eV_per_atom": -1.901, "structure_is_from": "OQMD"}, {"formula": "CaYCuSe3", "space_group": "Pnma", "share_of_atoms": 0.333, "formation_energy_eV_per_atom": -1.738, "structure_is_from": "OQMD"}], "energy_above_that_mixture_meV_per_atom": 11}, "notes_on_the_results": {"notes": ["In a separate calculation of its elastic constants at 0 K, a strain lowered the structure's energy, so it came out mechanically unstable. These values are for it undistorted.", "Through its 2 Se and 4 S, Ca shares faces with 2 Ca, edges with 2 Y and 3 Cu, and corners with 8 Y and 2 Cu. Through its 2 Se and 4 S, Y shares edges with 2 Ca, 2 Y and 4 Cu, and corners with 8 Ca and 2 Y (Y–Se–Y 131°). Through its 2 Se and 2 S, Cu shares edges with 3 Ca and 4 Y, and corners with 2 Ca and 2 Cu (Cu–Se–Cu 104°).", "The formation energy is relative to fcc Ca, hcp Y (ferromagnetic in r²SCAN, unlike the real metal; the moments lower that metal by about 40 meV per Y atom), fcc Cu, trigonal Se and orthorhombic S₈.", "No moments survive from a start with parallel spins.", "The band gap is indirect, from Γ to the zone-boundary point k = (0, 1, 0). The least direct gap lies at the zone-boundary point k = (0, 1, 0). Here k is in the reciprocal axes of the conventional cell."]}, "run_times": {"relaxation_and_ground_state": ["The learned potential PET-MAD, first guess at the structure, which DFT may not use (12 atoms): 12 s on 4 vCPUs (Intel Xeon).", "r²SCAN single point, 2 runs (12 atoms): 16 s (48 k-points, spin-polarised) and 18 s (180 k-points) on 4 vCPUs (AMD EPYC).", "r²SCAN relaxation (12 atoms, 48 k-points, 5 steps): 20 s on 4 vCPUs (AMD EPYC).", "r²SCAN single point with band energies, 2 runs (12 atoms, 48 k-points): 12 s (bands at 8 k-points) and 21 s (bands at 50 k-points) on 4 vCPUs (AMD EPYC).", "Together these used 6.6 vCPU-minutes."]}}